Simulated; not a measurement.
{"formula": "CuMnFeS4", "space_group": "P4_122", "property": "plasma frequency and Fermi velocity", "method": {"name": "r²SCAN", "program": "The DFT code and BoltzTraP2 26.3.1", "known_error": "In our tests on 28 metals, its plasma frequencies missed the measured ones by 13% in the median and were mostly too high, most of all in the magnets Fe and FeSn, at 1.7 and 2.6 times the measured."}, "notes": ["BoltzTraP2 interpolated the bands from 216 irreducible k-points. The sums over the Fermi surface are at 300 K, without spin–orbit coupling. The plasma frequency is Drude's, unscreened. All electrons are taken to have one mean free path λ, which isn't calculated. Correlations that make electrons heavier are left out.", "These are the figures of the magnetic order that is given, and can change much with that order.", "The remaining notes are on the crystal's structure and ground state.", "r²SCAN can give a metal moments that are too large, or that the real one lacks, and can choose the wrong order."], "caution": "Some of these results are doubtful; see the notes after them.", "structure": {"cell": {"a": 6.967, "c": 9.844}, "sites": [["Cu", "4c", 0.2452, 0.2452, 0.375], ["Mn", "4a", 0, 0.2499, 0], ["Fe", "4b", 0.5, 0.2572, 0], ["S", "8d", 0.0147, 0.2461, 0.7613], ["S", "8d", 0.2445, 0.4854, 0.9978]], "relaxed_in": "r²SCAN", "starting_structure": "a calculated one from the Open Quantum Materials Database"}, "values": {"plasma_frequency_eV": 0.32, "rms_fermi_velocity_1e5_m_per_s": 1.28, "resistivity_times_mean_free_path_1e-16_ohm_m2": 677, "lowest_plasma_frequency_eV": 0.28, "highest_plasma_frequency_eV": 0.33, "resistivity_times_mean_free_path_along_best_axis_1e-16_ohm_m2": 625, "resistivity_times_mean_free_path_along_worst_axis_1e-16_ohm_m2": 815}, "ground_state": {"method": "r²SCAN", "program": "dft", "energy_above_hull_meV_per_atom": 46, "magnetic_order": "antiferromagnetic", "kind_of_order_is_decided_in_this_method": false}, "notes_on_the_results": {"notes": ["The plasma frequency is 0.33 eV in the ab plane and 0.28 along c, with a root mean square of 0.32. On their own k-mesh, these sums have 0.040 states per eV and atom at the Fermi level.", "The resistivity times λ is 625 × 10⁻¹⁶ Ω m² in the ab plane and 815 along c, with a harmonic mean of 677.", "In this method it has few carriers, whose number rests on a slight overlap of the bands, so these figures are only rough.", "The remaining notes are on the crystal's structure and ground state.", "The magnetic order is undecided, since the lowest states are too close to rank with confidence.", "The ground state's bands, in r²SCAN, touch or overlap only slightly, and that functional can close a real gap."]}, "run_times": {"this_property": ["r²SCAN single point with band energies, 7 runs (28 atoms, 245 k-points, spin-polarised): from 96 s (bands at 36 k-points) to 3.7 min (bands at 160 k-points) on 16 vCPUs (AMD EPYC), summing to 22 min.", "BoltzTraP2, band interpolation and Boltzmann transport, 3 runs (28 atoms, 24 bands): from 6 s (96 irreducible k-points) to 8 s (36 irreducible k-points) on 4 vCPUs (Intel Xeon), summing to 21 s.", "Together these used 5.8 vCPU-hours."]}}